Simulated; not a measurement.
{"formula": "Y3Ag5Al6", "space_group": "Immm", "property": "orbital make-up of the electronic states", "method": {"name": "r²SCAN, with Löwdin's projections of the states", "program": "our DFT code", "known_error": "In our tests on 61 crystals, our DFT code and VASP agreed within 0.05 eV on a centre and 1 point on a share nine times in ten, but another choice of orbitals often changes a share by 10 to 60% of itself, and typically moves a centre by 0.1 eV, or by 0.3 for an early metal's d and 0.7 for a metal's p."}, "notes": ["Our DFT code projects the states on free atoms' orbitals, made orthogonal by Löwdin's method, and our own script averages over energy, so counts and shares are approximate.", "A shell's centre is the mean energy of the middle 80% of its filled states, over all its element's atoms, and its marks are the means around their 10% and 90% points. Its count includes its share of the bonds, so a formally empty shell has one too.", "Energies are from the Fermi level, and states are counted down to −12 eV, or −17 for Y 4d and Al 3p. A shell may have gaps between its marks, so its centre is a mean and needn't be a level. Weight in a distant band can pull a mark far out, and the centre too.", "Densities of states are of both spins, and are converged to about 5%, except beside narrow peaks and in dips. Those at the Fermi level are averaged over about 0.1 eV, so beside a steep edge they take in its tail.", "The rest of the states lies in shells that aren't named, such as most elements' outer s, or in no orbital, as between the atoms. Most metals' empty p shells aren't projected on, so their neighbours' counts and shares take in part of that weight.", "The d shell of Y is wide enough to take in part of the neighbours' states, so its weight in the filled states and at the Fermi level can be too high."], "structure": {"cell": {"a": 4.367, "b": 9.717, "c": 12.836}, "sites": [["Y", "2a", 0, 0, 0], ["Y", "4i", 0, 0, 0.2963], ["Ag", "2d", 0.5, 0, 0.5], ["Ag", "8l", 0, 0.3577, 0.339], ["Al", "4h", 0, 0.1902, 0.5], ["Al", "8l", 0, 0.2808, 0.1347]], "relaxed_in": "r²SCAN", "starting_structure": "a calculated one from the Alexandria database"}, "values": {"filled_shells": {"Y 4d": {"electrons_per_atom": 2.2, "centre_eV": -2.14, "lower_mark_eV": -6.2, "upper_mark_eV": -0.3}, "Ag 4d": {"electrons_per_atom": 9.7, "centre_eV": -5.69, "lower_mark_eV": -6.4, "upper_mark_eV": -4.6}, "Al 3p": {"electrons_per_atom": 2.5, "centre_eV": -3.11, "lower_mark_eV": -6.9, "upper_mark_eV": -0.6}}, "states_at_the_fermi_level_per_eV_per_atom": 0.39, "mean_states_per_eV_per_atom_in_ranges_from_the_fermi_level": {"−1.5 to 0 eV": 0.47, "−0.3 to 0 eV": 0.38, "0 to 0.3 eV": 0.36, "0 to 1.5 eV": 0.39}, "shares_at_the_fermi_level_percent": {"Y 4d": 44, "Al 3p": 35, "Ag 4d": 6, "the rest": 15}, "states_at_the_fermi_level_per_eV_per_atom_of_its_element": {"Y 4d": 0.81, "Ag 4d": 0.069, "Al 3p": 0.32}}, "ground_state": {"method": "r²SCAN", "program": "our DFT code", "energy_above_hull_meV_per_atom": 52, "magnetic_order": "none"}, "notes_on_the_results": {"notes": ["Within 1.5 eV of the Fermi level the density of states, per eV and atom and averaged over about 0.1 eV, is highest (0.54) at the lower end of that range. Within 1.5 eV of the Fermi level it is lowest (0.33) at +0.25 eV."]}, "run_times": {"this_property": ["Our DFT code, r²SCAN single point with density of states (14 atoms, 9×9×9 k-mesh, 17×17×17 k-mesh for the density of states): 91 s on 16 vCPUs (AMD EPYC)."]}}